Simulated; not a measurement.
{"formula": "CaBiF5", "space_group": "P2_1/c", "property": "refractive index and optical absorption", "method": {"name": "r²SCAN with spin–orbit coupling, by independent particles, with the shift that would give HSE06's gap without the coupling, and without excitons, local fields or phonons", "program": "dft", "known_error": "In our tests it missed 15 measured gaps of compounds of Tl, Pb or Bi by 0.4 eV on average, mostly too low, and eight refractive indices were 4% too high."}, "notes": ["Each transition is smeared by 0.1 eV, which limits how well an onset is placed.", "The remaining notes are on the crystal's structure and ground state.", "Without spin–orbit coupling, the gap in r²SCAN of a compound of Pb, Bi or Po can be far wider than the real one, as it is in PbTe and Bi₂Te₃.", "With spin–orbit coupling a gap in r²SCAN is usually too narrow, so it needn't be nearer the real one than the gap without."], "values": {"refractive_index_at_long_wavelengths": 1.67, "electronic_permittivity": 2.78, "refractive_index_at_589_nm": 1.69, "refractive_index_at_589_nm_by_polarisation": {"at 14° from a": 1.65, "along b": 1.71, "at 16° from c": 1.71}, "birefringence_at_long_wavelengths": 0.054, "birefringence_at_589_nm": 0.057, "abbe_number": 43, "onset_of_direct_absorption_at_1_per_μm_eV": 5.94, "onset_above_band_gap_eV": 0.48, "onset_of_direct_absorption_at_10_per_μm_eV": 6.16, "direct_absorption_at_589_nm_per_μm": 0, "efficiency_of_an_ideal_solar_cell_0.5_μm_thick_by_direct_absorption_percent": 0.0}, "structure": {"cell": {"a": 4.615, "b": 11.413, "c": 7.622, "beta": 91.79}, "sites": [["Ca", "4e", 0.0492, 0.0154, 0.2505], ["Bi", "4e", 0.4474, 0.2459, 0.0343], ["F", "4e", 0.1479, 0.2273, 0.2451], ["F", "4e", 0.1613, 0.0929, 0.525], ["F", "4e", 0.155, 0.094, 0.9789], ["F", "4e", 0.3659, 0.6367, 0.7469], ["F", "4e", 0.3931, 0.6061, 0.2711]], "relaxed_in": "r²SCAN", "starting_structure": "a calculated one from the Alexandria database"}, "ground_state": {"method": "r²SCAN", "program": "dft", "energy_above_hull_meV_per_atom": 39, "magnetic_order": "none"}, "notes_on_the_results": {"notes": ["Every transition is moved up by 0.95 eV, which without the coupling would make the least direct gap 6.17 eV, as in HSE06. The coupling narrows r²SCAN's least direct gap by 0.57 eV, to 4.65 eV, which the shift makes 5.60 eV. It narrows r²SCAN's band gap by 0.57 eV, and the same change turns the 6.03 eV in HSE06 into 5.46 eV.", "Direct absorption that is under 1 per μm, but can still matter in a thick piece, begins at the least direct gap of 5.60 eV.", "Some polarisation reaches 1 per μm at 5.91 eV, and at 6.04 eV all of them do, a spread of 0.13 eV. The first polarisation lies nearly perpendicular to the bc plane and the last at 10° from c, 89° apart.", "Up to 13 eV, the mean ε₂, smoothed by 0.1 eV, has peaks of 3.8 at 6.5 eV, 4.1 at 8.5 eV, 2.9 at 9.6 eV and 2.1 at 12.0 eV.", "Without the coupling, by the same functional and shift, absorption would reach 1 per μm at 6.53 eV, which is 0.50 eV above its band gap of 6.03 eV; the spread between polarisations would be 0.66 eV; the index at 589 nm would be 1.67; the Abbe number would be 50.5; a film's efficiency would be 0.0%."]}, "run_times": {"this_property": ["r²SCAN single point (28 atoms, 24 k-points): 17 s on 4 vCPUs (AMD EPYC).", "HSE06 single point with band energies (28 atoms, 20 k-points, bands at 6 k-points): 30 s on 16 vCPUs (AMD EPYC).", "r²SCAN+SOC single point with band energies (28 atoms, 24 k-points, with a search for the band edges over many further k-points): 37 s on 16 vCPUs (AMD EPYC).", "r²SCAN+SOC single point with independent-particle optics (28 atoms, 72 k-points, 576-point k-mesh for the optics, 452 bands): 15 min on 16 vCPUs (AMD EPYC).", "r²SCAN single point with independent-particle optics (28 atoms, 72 k-points, 576-point k-mesh for the optics, 226 bands): 2.0 min on 16 vCPUs (AMD EPYC).", "r²SCAN single point with independent-particle optics (28 atoms, 40 k-points, 20-point k-mesh for the optics, 226 bands, k·p interpolation between the k-points): 2.6 min on 4 vCPUs (AMD EPYC).", "Together these used 5.1 vCPU-hours."]}}